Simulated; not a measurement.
{"formula": "NiPd5Al6", "space_group": "Immm", "property": "optical response and colour of a metal", "method": {"name": "r²SCAN", "program": "dft", "known_error": "In our tests on 21 metals, its reflectance near 633 nm missed the measured one by 4 percentage points in the median, but by 19 to 28 in copper, TiN and AuAl₂, and in an earlier test by 38 in VN."}, "notes": ["The spectrum is that of independent particles, without local fields or spin–orbit coupling. The free electrons' damping isn't calculated, but taken as 0.1 eV. The transitions between bands are smeared by 0.1 eV, and their lifetimes, which would smooth peaks and dips, are left out.", "A reflectance is a flat surface's at normal incidence, and the colour is that of its mirror reflection in daylight. They and ε are means over polarisations. The film is free-standing and has that mean ε, and the sunlight is AM1.5G. The sphere is far smaller than the wavelength, and a value for a range is a mean over photon energy. The dip is the lowest clear local minimum from 390 to 750 nm, and its place is only rough.", "The lowest plasmon is taken as the first energy at which ε₁ rises through zero with an ε₂ under 2, or under 5 if that zero is sharp. The strongest peak of energy loss can lie far higher. Over 8 eV ε₁ often grazes zero, so the plasmon can be many eV wide, and another zero could have counted. Its energy hasn't been tested against measurement."], "structure": {"cell": {"a": 4.278, "b": 6.04, "c": 12.839}, "sites": [["Ni", "2a", 0, 0, 0], ["Pd", "2d", 0.5, 0, 0.5], ["Pd", "4i", 0, 0, 0.3331], ["Pd", "4j", 0.5, 0, 0.1697], ["Al", "4h", 0, 0.2616, 0.5], ["Al", "8l", 0, 0.2437, 0.1617]], "relaxed_in": "r²SCAN", "starting_structure": "a calculated one from the Alexandria database"}, "values": {"unscreened_plasma_energy_of_free_electrons_eV": 7.14, "least_unscreened_plasma_energy_over_polarisations_eV": 6.74, "polarisation_of_plasmon_and_onset": "none, as they are those of the mean ε", "lowest_plasmon_eV": 18.08, "interband_onset_eV": null, "reflectance_percent": {"450 nm": 34, "550 nm": 30, "633 nm": 69, "650 nm": 74}, "permittivity_at_633_nm": {"ε1": -5.3, "ε2": 3.1}, "dip_in_reflectance": {"wavelength_nm": 520, "reflectance_percent": 24}, "interband_ε2": {"0.5 eV": 28, "0.75 eV": 7.0, "1 eV": 3.2, "1.25 eV": 1.9, "1.5 eV": 1.3, "2 eV": 2.6, "3 eV": 11, "5 eV": 6.0}, "plasmonic_quality_−ε1/ε2_at_633_nm": 1.7, "colour_CIELAB": {"L*": 68, "a*": 30, "b*": 6, "C*": 31}, "sunlight_absorbed_by_an_opaque_piece_percent": 29, "daylight_through_a_10_nm_film_percent": 65, "width_of_hyperbolic_range_eV": 0.0, "absorption_of_a_small_sphere_in_water_um2_per_um3": {"400 to 700 nm": 30, "700 to 1350 nm": 2.1}, "mean_interband_ε2_from_800_to_2500_nm": 5.7}, "ground_state": {"method": "r²SCAN", "program": "dft", "energy_above_hull_meV_per_atom": 42, "magnetic_order": "none"}, "notes_on_the_results": {"notes": ["The free electrons' plasma energy is 7.14 eV (7.4 along a, 7.3 along b and 6.7 along c). The mean ε₁ first rises through zero at 2.27 eV, but with an ε₂ of 4.1 that is too damped to count as a plasmon. With such a loss a zero counts only if its width is under a fifth of its energy, and this one's width is 0.56 eV. The lowest zero that is sharp, or has little loss, is the plasmon at 18.08 eV.", "Up to 8 eV, the mean ε₂ of the transitions between bands has local peaks of 11 at 3.2 eV and 7.5 at 5.6 eV. It is already over 1 at 0.3 eV, the lowest energy that is looked at, so no onset is given. A clear window, in which it stays under 1 just above the plasmon, is looked for only where the plasmon lies under 5 eV.", "At 633 nm, depending on the polarisation, it reflects 68% along a, 68% along b and 71% along c, a contrast of 3 points.", "Between 0.5 and 5 eV, a small sphere of it in water absorbs with its most prominent peak at 2.05 eV, where its cross-section for each volume is 66 μm² per μm³ and ε is −3.9 + 3.2i for the polarisation that absorbs most. The sphere's plasmon needs ε₁ near −3.5 and a small ε₂.", "From 6.23 eV to 6.43 eV, ε₁ is negative for one polarisation and positive for another, and that is the widest of several such stretches. But to count as hyperbolic it has to be larger in size than ε₂ in both, and no such range is 0.05 eV wide. Within that stretch it comes nearest at 6.32 eV, where ε is 0.18 + 5.8i along a, −0.20 + 5.7i along b and 0.23 + 5.5i along c.", "The remaining notes are on the crystal's structure and ground state.", "The crystal's relaxation began in space group C2/m with 12 atoms in the primitive cell, and ended within 0.03 Å of the higher symmetry of space group Immm."]}, "run_times": {"this_property": ["r²SCAN single point with independent-particle optics (12 atoms, 360 k-points, 180-point k-mesh for the optics, 147 bands, k·p interpolation between the k-points): 50 s on 16 vCPUs (AMD EPYC)."]}}